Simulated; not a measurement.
{"step": "H in a bond of the channel → H on the interface's O, in a cell of charge +1", "site": "one of the stack's own O atoms", "place": "0.5 Å into the amorphous SiO₂ from interface 2, strained Si₀.₇₅Ge₀.₂₅(001) under SiO₂", "stack": "SiO₂ on strained Si₀.₇₅Ge₀.₂₅(001)", "series": ["a proton that crosses the interface in a stack of SiO₂ on strained Si₀.₇₅Ge₀.₂₅(001)"], "model": "The clean cell has 208 atoms and is 10.9 × 10.9 Å in the plane. It repeats 18 Å of Si₀.₇₅Ge₀.₂₅ and 12 Å of amorphous SiO₂, with no vacuum. In the plane the Si₀.₇₅Ge₀.₂₅ has r²SCAN's lattice constant of Si (a = 5.444 Å). The alloy is ordered, but its atoms that bond to the film's anions are all Si, and so are those that bear H. Its band edges are those of a 16-atom cell of another order, which in r²SCAN lay within 0.06 eV (about 10% of the gap) of the mean of six random 64-atom ones. The film is one small, fully bonded network of about 2.2 g/cm³, which stands in for the glass. The channel's atoms with one, two and three bonds to O number 2, 5 and 2 at interface 1, and 2, 5 and 0 at interface 2. The cell has the bonds of a model of SiO₂ on Si(001). That is one of 48 networks that were annealed by switching bonds under a model of springs, with six H atoms on chosen sorts of site. The learned potential PET-MAD relaxed the lowest, and r²SCAN chose among eight for a low energy, a clean gap, a small field in the channel and a usual density. The cell was aged until 47 anneals and pushes with PET-MAD proposed nothing that r²SCAN put 0.01 eV lower. r²SCAN then relaxed its atoms and its period. A real interface has many local structures, and this is only one. The disorder of so small a cell leaves a built-in field of about 0.5 V/nm in the film, in HSE06, which shifts its levels with depth. The alloy's order has two planes of pure Si and two of half Ge in turn, which a trend with depth will follow. The three planes beside interface 2 have no Ge.", "method": "Plane-wave PAW DFT in our DFT code, with waves that fade out about a cutoff of 510 eV and end at 561, the one k-point (¼, ¼, ¼) and 0.01 eV of Gaussian smearing. A model of springs sketched routes for this step, with its possible partners and the sides from which they meet. A learned potential followed those, and proposed 2 routes. The meta-GGA r²SCAN took a single point at each one's top, and relaxed the ends of each, with all atoms free in a fixed lattice. It ran a climbing-image nudged elastic band of five inner images on 1 of them. The screened hybrid HSE06 then relaxed that route's ends and band again. The values in the double range-separated hybrid HISS are single points on HSE06's structures. A charge's periodic images are removed by this study's own solution of Komsa and Pasquarello's model for layered dielectrics. A band edge is the bulk's in the same functional, lined up by the potential in its layer. Every functional's start, top and end were solved with a search for lower electronic states. This is one step at one site of one model, and another mechanism can be lower. The energies have no vibrations, tunnelling or temperature.", "known_errors": "Against 10 measured activation energies of H₂'s reaction with dangling bonds and of the H's loss, with zero-point terms, HSE06 was 0.35 eV off on average (16% of their size). That missed our marks, but beat predicting no change between like cases. The others' mean misses were: HISS 0.36 eV (17%), r²SCAN 0.39 eV (18%). At the Si and Ge of a channel, its barriers counted from H₂ in the gas were on average 0.33 eV too low (21%), and its energies to free an H atom 0.48 eV too high (18%). Some of the measured barriers count from H₂ dissolved in the oxide, which could move that first error by 0.1 eV (6%) either way. Those are all in Si, SiGe, SiC or SiO₂, and no other material's, passivant's or step's energy was checked. In 162 cases drawn at random, a wider search from another seed found a top over 0.1 eV lower in r²SCAN for 11, by up to 1.05 eV (65% of its barrier). In 124 cases, VASP's r²SCAN barrier on the same structures differed by 0.01 eV on average (0.9%).", "notes": ["In HSE06 and r²SCAN the program warned that an end may lie above its minimum, which would make the barrier from it too low.", "In HSE06 the path passes a well of at least 0.31 eV, so it is more than one step, and only one of its tops was climbed.", "In r²SCAN another route's start, with the reactants placed otherwise, lies 0.17 eV under this one's, so the barrier from there is that much higher."], "conventions": "The reaction energy is the end's less the start's. Each is this route's own local minimum, with the reactants or the products side by side, and their lowest form can lie well under it. Atoms keep their numbers in the clean stack, but for added ones and the site's own H, which follow those, and z runs across the layers. Each near atom is given in one periodic image, so a bond may cross the cell's edge. An IAO charge is an atom's charge in our DFT code's intrinsic atomic orbitals. This thin cell's gap is wider than the bulk's, so it can hold a carrier on atoms that it would leave in a thick layer.", "bonds_in_HSE06": {"broken": ["Si5–H209", "Si14–H209"], "formed": ["Si5–Si14", "O155–H209"]}, "barrier_eV": {"HSE06": 1.29, "HISS": 1.5, "r²SCAN": 1.26}, "reverse_barrier_eV": {"HSE06": 1.19, "HISS": 1.33, "r²SCAN": 1.02}, "reaction_energy_eV": {"HSE06": 0.1, "HISS": 0.16, "r²SCAN": 0.24}, "agreement_of_the_functionals": {"spread_of_the_barrier": "0.24 eV, or 19% of HSE06's barrier", "all_give_the_reaction_energy_one_sign": true}, "paths": {"HSE06": {"distance_along_it_angstrom": [0.0, 1.38, 2.41, 3.82, 5.08, 5.88, 6.7], "uncorrected_energy_eV": [0.0, 0.34, 0.03, 0.08, 1.28, 0.32, 0.07], "lengths_angstrom": {"Si5–Si14": [3.04, 2.67, 2.33, 2.97, 2.42, 2.33, 2.32], "Si5–H209": [1.6, 1.72, 2.59, 1.58, 1.81, 2.23, 2.35], "Si14–H209": [1.56, 1.54, 1.58, 1.56, 1.81, 2.59, 3.03], "O155–H209": [2.35, 2.13, 2.69, 2.21, 1.32, 0.98, 1.0]}}, "r²SCAN": {"distance_along_it_angstrom": [0.0, 1.12, 2.33, 2.93, 4.24, 5.12, 5.95], "uncorrected_energy_eV": [0.0, 0.14, 0.11, -0.02, 1.26, 0.41, 0.2], "lengths_angstrom": {"Si5–Si14": [3.06, 2.89, 2.34, 2.33, 2.32, 2.32, 2.32], "Si5–H209": [1.6, 1.6, 2.48, 2.71, 2.18, 2.29, 2.36], "Si14–H209": [1.56, 1.56, 1.58, 1.61, 1.98, 2.7, 3.03], "O155–H209": [2.35, 2.18, 2.59, 2.67, 1.35, 0.98, 1.01]}}}, "hydrogen's_vibrations_in_r²SCAN": {"moving_atoms_with_all_others_held": ["H209"], "harmonic_modes_per_cm": {"start": [585, 717, 2126], "top": ["1318i", 770, 948], "end": [815, 1298, 2813]}, "zero_point_energy_to_add_eV": {"barrier": {"H": -0.106, "D": -0.075}, "reverse_barrier": {"H": -0.199, "D": -0.141}, "reaction_energy": {"H": 0.093, "D": 0.066}}}, "rates": {"about": "Estimates as (kT/h) exp(−barrier/kT), with any zero-point term above, and with no entropy or tunnelling. They are for atoms that already lie as at that end, so the supply of a reactant isn't in them. A barrier under 0.15 eV has none, nor has a path with no top between its ends, or an end that is held or that lies over a dip. The isotope ratio is from the harmonic partition functions of the modes above. An error of 0.1 eV is a factor of 18 at 125 °C, and of 6 at 400 °C.", "forward at 125 °C": {"log10_per_second": {"HSE06": -2.1, "HISS": -4.7, "r²SCAN": -1.7}, "spread_in_decades": 3.0, "rate_over_that_with_D_for_every_moving_H": 2.7}, "forward at 400 °C": {"log10_per_second": {"HSE06": 4.3, "HISS": 2.7, "r²SCAN": 4.5}, "spread_in_decades": 1.8, "rate_over_that_with_D_for_every_moving_H": 1.9}, "reverse at 125 °C": {"log10_per_second": {"HSE06": 0.4, "HISS": -1.4, "r²SCAN": 2.5}, "spread_in_decades": 3.9, "rate_over_that_with_D_for_every_moving_H": 5.2}, "reverse at 400 °C": {"log10_per_second": {"HSE06": 5.7, "HISS": 4.7, "r²SCAN": 7.0}, "spread_in_decades": 2.3, "rate_over_that_with_D_for_every_moving_H": 2.6}}, "electrons_in_HSE06": {"gap of Si₀.₇₅Ge₀.₂₅, eV": 0.91, "start": {"iao_charges": {"H209": -0.17, "Si5": 1.3, "Si14": 0.15, "O155": -0.9}}, "top": {"iao_charges": {"H209": 0.27, "Si5": 1.08, "Si14": -0.18, "O155": -0.83}, "localised orbitals over the valence edge of Si₀.₇₅Ge₀.₂₅": [{"eV": 0.71, "spin": "both", "filling": 0.0, "largest_shares": {"Si5": 0.1, "H209": 0.09, "Si8": 0.07, "Si14": 0.05}}]}, "end": {"iao_charges": {"H209": 0.41, "Si5": 0.94, "Si14": -0.14, "O155": -0.74}}}, "ends_in_HSE06": {"start": [{"atom": "H209", "bonds_angstrom": {"Si14": 1.563, "Si5": 1.597}, "bond_angles_degrees": [149.1]}, {"atom": "Si5", "bonds_angstrom": {"H209": 1.597, "O155": 1.601, "O184": 1.603, "Si13": 2.328}, "bond_angles_degrees": [93.0, 94.3, 111.0, 112.3, 113.3, 127.2]}, {"atom": "Si14", "bonds_angstrom": {"H209": 1.563, "Si23": 2.319, "Si22": 2.335, "Si8": 2.357}, "bond_angles_degrees": [93.9, 102.2, 102.3, 106.4, 115.2, 130.5]}, {"atom": "O155", "bonds_angstrom": {"Si5": 1.601, "Si120": 1.636}, "bond_angles_degrees": [152.0]}], "end": [{"atom": "H209", "bonds_angstrom": {"O155": 1.002}}, {"atom": "Si5", "bonds_angstrom": {"O184": 1.634, "O155": 1.834, "Si14": 2.321, "Si13": 2.353}, "bond_angles_degrees": [98.4, 102.0, 106.8, 112.5, 114.4, 122.6]}, {"atom": "Si14", "bonds_angstrom": {"Si5": 2.321, "Si23": 2.33, "Si22": 2.337, "Si8": 2.355}, "bond_angles_degrees": [97.7, 99.8, 108.7, 112.0, 115.2, 124.3]}, {"atom": "O155", "bonds_angstrom": {"H209": 1.002, "Si120": 1.728, "Si5": 1.834}, "bond_angles_degrees": [108.2, 110.6, 139.5]}]}, "near_atoms_in_HSE06_angstrom": {"start": {"H209": [-0.18, 0.68, 1.13], "O155": [-0.89, 0.9, -1.09], "Si5": [-0.5, 1.87, 0.12], "Si14": [0.87, -0.22, 1.85], "Si8": [1.6, -1.8, 0.27], "O185": [1.79, -1.24, -1.27], "Si120": [-1.99, 0.12, -2.02], "O184": [0.81, 2.74, -0.18], "O161": [-2.95, -0.8, -1.11], "Si23": [-0.72, -1.41, 3.05], "O170": [-1.21, -0.82, -3.07], "Si129": [2.91, -0.24, -1.92], "O189": [2.24, 1.07, -2.61], "O154": [3.74, 0.21, -0.61], "Si13": [-1.96, 2.9, 1.62], "O202": [-2.81, 1.32, -2.73], "H110": [-0.39, -3.75, -1.12], "Si22": [2.09, 1.34, 3.1], "Si6": [1.92, 3.84, 0.41], "Si11": [3.43, -2.66, 1.52], "Si9": [3.41, 2.63, 1.72], "O187": [-3.69, 3.01, -0.86], "Si133": [-3.58, 2.71, -2.46], "Si32": [0.76, -2.74, 4.32], "Si21": [-0.54, 4.19, 2.95], "Si2": [-3.22, 4.21, 0.16], "Ge25": [3.46, -0.05, 4.41]}, "top, those over 0.1 Å from the start": {"H209": [0.0, 0.0, 0.0], "O155": [-0.76, 0.63, -0.87], "Si5": [-0.36, 1.72, 0.4], "Si14": [0.71, -0.04, 1.67], "Si120": [-1.91, 0.05, -1.95], "Si23": [-0.74, -1.33, 2.97], "O202": [-2.58, 1.37, -2.57], "Si133": [-3.48, 2.72, -2.42]}, "end, those over 0.1 Å from the start": {"H209": [0.2, 0.0, -1.22], "O155": [-0.61, 0.57, -1.05], "Si5": [-0.26, 1.6, 0.43], "Si14": [0.74, -0.02, 1.76], "Si8": [1.56, -1.73, 0.36], "O185": [1.61, -1.07, -1.21], "Si23": [-0.73, -1.32, 3.01], "Si13": [-1.93, 2.79, 1.57], "O202": [-2.6, 1.4, -2.52], "O187": [-3.78, 3.11, -0.87]}}, "run_times": ["r²SCAN relaxation in our DFT code (208 atoms): 37 s on 16 vCPUs (AMD EPYC).", "r²SCAN single point with a search for lower states in our DFT code, 4 runs (208 to 209 atoms): 84 to 188 s each on 16 vCPUs (AMD EPYC, Intel Xeon).", "sketches of the reaction's routes from a model of springs: 4 s on 2 vCPUs (AMD EPYC).", "searches for saddles and their ends with a learned potential, and not DFT (209 atoms): 22 s on one shared H100.", "r²SCAN single point in our DFT code, 2 runs (209 atoms): 30 to 33 s each on 16 vCPUs (AMD EPYC).", "r²SCAN relaxation of a reaction's end in our DFT code, 4 runs (209 atoms): 64 to 196 s each on 16 vCPUs (AMD EPYC, Intel Xeon).", "r²SCAN elastic band in our DFT code (209 atoms): 1,172 s on 16 vCPUs (Intel Xeon).", "HSE06 relaxation in our DFT code (208 atoms): 221 s on 16 vCPUs (AMD EPYC).", "HSE06 single point with a search for lower states in our DFT code (208 atoms): 34 s on one H100.", "HSE06 relaxation of a reaction's end in our DFT code (209 atoms): 14 s on one H100.", "HSE06 relaxation of a reaction's end in our DFT code (209 atoms): 175 s on 16 vCPUs (AMD EPYC).", "HSE06 elastic band in our DFT code (209 atoms): 1,995 s on 32 vCPUs (Intel Xeon).", "HSE06 single point with a search for lower states in our DFT code, 3 runs (209 atoms): 384 to 473 s each on 32 vCPUs (AMD EPYC).", "HISS single point with a search for lower states in our DFT code, 3 runs (209 atoms): 459 to 1,972 s each on 32 vCPUs (AMD EPYC, Intel Xeon).", "HISS single point with a search for lower states in our DFT code (208 atoms): 58 s on one H200.", "r²SCAN displacements of hydrogen in our DFT code, 3 runs (209 atoms): 97 to 174 s each on 16 vCPUs (AMD EPYC)."]}